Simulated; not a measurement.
{"formula": "AgCuAl2Te4", "space_group": "I-42m", "property": "point defect", "of": {"defect": "interstitial Te"}, "method": {"name": "r²SCAN+rVV10 supercell at one k-point, searched from several starting structures in PBEsol, corrected for its size, and set against HSE06's band edges", "program": "VASP 6.6.1, with our DFT code for the band edges and the permittivity, and pydefect 0.10.1 for the correction"}, "notes": ["Charges from +2 to −2 were calculated, in a supercell of 48 atoms whose images lie 11.4 Å apart. There, at one mean-value k-point, away from Γ, VASP relaxed 16 defect structures with PBEsol, and then, with r²SCAN+rVV10, the best at each charge that the defect held. A relaxation stops, often at its first step in the second functional, once it is predicted to gain under 4 meV more in the first or 8 meV in the second, and that gain is counted. One that runs out of steps may have up to 50 meV left. The size correction (after Kumagai and Oba) uses a static permittivity of 9.5 to 10.0 by axis.", "Each charge's spin was chosen at a k-point that splits degenerate levels, and in PBEsol unless another came close there, so a higher one may be the true one. Only its likeliest places were calculated, so a lower one may have been missed. Only the nearest neighbours are listed, so longer bonds may be left out.", "The remaining notes are on the crystal's structure and ground state.", "r²SCAN+rVV10 puts Cu's and Ag's filled d levels too high, so such a compound's gap is typically 0.6 to 1.1 eV too narrow, and can close.", "With spin–orbit coupling a gap in r²SCAN+rVV10 is usually too narrow, so it needn't be nearer the real one than the gap without."], "caution": "Some of these results are doubtful; see the notes after them.", "structure": {"cell": {"a": 6.072, "c": 12.382}, "sites": [["Ag", "2a", 0, 0, 0], ["Cu", "2b", 0, 0, 0.5], ["Al", "4d", 0, 0.5, 0.25], ["Te", "8i", 0.2368, 0.2368, 0.3747]], "relaxed_in": "r²SCAN+rVV10", "starting_structure": "a calculated one from the Alexandria database"}, "values": {"host_band_gap_eV": 1.49, "stable_charges": [1, 0], "transition_levels": [{"charges": "+1/0", "above_valence_band_eV": 0.45, "below_conduction_band_eV": 1.04}], "formation_energy_with_fermi_level_at_valence_band_top_eV": {"+2": 1.99, "+1": 1.78, "0": 2.23, "-1": 3.84, "-2": 5.31}, "formation_energy_with_fermi_level_in_mid_gap_eV": 2.23, "growth_for_these_energies": {"favours_the_defect": "most", "chemical_potentials_from_elements_at_0_K_eV": {"Te": 0.0}, "in_equilibrium_with": ["the phases into which the crystal would decompose, in its place", "elemental Te"]}, "opposite_growth": {"chemical_potentials_from_elements_at_0_K_eV": {"Te": -0.45}, "in_equilibrium_with": ["the phases into which the crystal would decompose, in its place", "solid CuAlTe₂ from the Materials Project", "solid Cu₃Al from the Materials Project", "solid CuAl₅Te₈ (structure by analogy)"], "adds_to_formation_energy_eV": 0.45}, "unpaired_electrons": {"+1": 1, "0": 0}, "capture_of_a_carrier": {"charge_before": 1, "captures": "electron", "zero_phonon_line_eV": 1.04, "relaxation_energy_eV": 0.07, "mean_phonon_energy_meV": null, "huang_rhys_factor": null, "classical_barrier_to_nonradiative_capture_eV": null, "emission_peak_if_radiative_eV": 0.97, "emission_width_at_300_K_eV": 0.14}}, "ground_state": {"method": "r²SCAN+rVV10", "program": "our DFT code", "energy_above_hull_meV_per_atom": 22, "magnetic_order": "none"}, "notes_on_the_results": {"notes": ["Aligned by the mean electrostatic potential, HSE06's valence-band top lies 0.41 eV below r²SCAN+rVV10's, and its conduction-band bottom 0.06 eV above r²SCAN+rVV10's, whose gap is 1.02 eV with the supercell's settings. These values leave out spin–orbit coupling, which narrows the ground state's gap by 0.17 eV. Unless it is said below, a deep level stays put while those edges move, so its depth changes by that edge's shift.", "No negative state was found to be stable in the gap (though the crossing (0/−2) lies only 0.05 eV inside the conduction band).", "At a charge of 0, it has 1 Al at 2.50 Å, 1 Te at 2.77 Å and 1 Ag at 3.14 Å, and one Te atom has moved 1.2 Å away from it. At a charge of +1, with one unpaired electron and 59% of the atoms' spin on two Te and one Cu, it has 1 Al at 2.57 Å, 1 Cu at 2.69 Å, 1 Te at 2.72 Å and 1 Ag at 2.90 Å, and one Te atom has moved 1.5 Å away from it.", "At a charge of −2 it or the atoms near it can rearrange, but the best such structure that was found misses being stable by 0.10 eV where it comes nearest: it has 2 Cu at 2.64 to 2.75 Å, 2 Al at 2.78 to 2.80 Å, 1 Ag at 2.82 Å and 1 Te at 3.23 Å, and one Ag atom has moved 1.1 Å off its site.", "These energies put the crystal 22 meV per atom above its competing phases of other formulas, which is within the functional's error, so it is taken as level with them, which narrows the chemical potentials' range or fixes them.", "At a charge of +1 the defect can capture an electron from the conduction-band bottom, which frees 1.04 eV. The atoms then rearrange, by 42.4 amu^½ Å in mass-weighted distance, and give 0.07 eV to phonons, so the emission peaks at 0.97 eV. Of that relaxation, 0.04 eV is the correction for the cell's size, mostly for the ions' polarisation beyond it. The motion and its forces are only those within the cell. An atom moves by 1.5 Å or more, so that distance is too long if a like site lies nearer. They relax too little within the cell for the phonons' energy to be told from noise, but by a classical estimate the band is 0.14 eV wide at half its height at 300 K. As it came, that energy is 50 meV, for a Huang–Rhys factor of 1.3, which is only for information. The two states' parabolas cross 3.6 eV up, which is the classical barrier to capture without light. Any error in HSE06's gap passes into these energies. One pair of parabolas doesn't describe so long a move, so the phonons' energy, the Huang–Rhys factor and the barrier can't be trusted. With so little relaxation the barrier can't be told from noise either. In our tests in GaN, this method's emission peaks were 0.15 to 0.9 eV too low.", "At a charge of −2 at least one starting structure didn't settle, or rearranged the whole cell, and is left out. Not every starting structure settled in the search for a distortion that traps a hole at a charge of −2, so a lower state at a charge of −1 may have been missed.", "These further numbers aren't settled. At a charge of −1 the search for a trapped hole found one that is bound by 1.30 eV, but without the hole that structure relaxes in PBEsol to 0.16 eV below the counted one at −2."], "on_the_method": {"known_error": "This sort of defect wasn't checked systematically, but donors' levels deeper than 0.1 eV were 0.4 eV from measured ones on average, and anion vacancies' 0.6 eV; formation energies were 0.5 eV off for Schottky and Frenkel pairs, nearly all in halides, and a like calculation of neutral oxygen vacancies was 0.8 eV off."}}, "run_times": {"this_property": ["Our DFT code, r²SCAN single point, 2 runs (8 atoms): 7 s (36 k-points) and 14 s (200 k-points) on 4 vCPUs (AMD EPYC).", "Our DFT code, r²SCAN single point with band energies, 2 runs (8 atoms, 36 k-points): 10 s (bands at 14 k-points) and 15 s (bands at 49 k-points) on 4 vCPUs (AMD EPYC).", "Our DFT code, HSE06 single point with band energies (8 atoms, 75 k-points, bands at 3 k-points): 83 s on 16 vCPUs (AMD EPYC).", "Our DFT code, r²SCAN single point with band energies (8 atoms, 75 k-points, bands at 4 k-points): 8 s on 4 vCPUs (AMD EPYC).", "Our DFT code, r²SCAN DFPT Γ-point phonons, permittivity and Born charges with their ground state (8 atoms, 5×5×5 k-mesh, 9×9×9 k-mesh for the density and further k-points of its own for the field's response): 2.0 min on 16 vCPUs (AMD EPYC).", "pydefect, finite-size charge corrections, 24 runs: 2 to 4 s each on 4 vCPUs (AMD EPYC), summing to 58 s.", "Its runs, timed or not, include those on the perfect crystal, and any on an element, but not those behind its hull of competing phases."]}}